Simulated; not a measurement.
{"series": "Kinks in the close-packed steps (A and B in turn) on Ru(0001)", "what_changes": "the kinks' spacing", "about": "These values are gathered from the members' own records, and the series may have further members that aren't given here. A pair of members is compared in the methods that have both. The methods disagree on it if two put it in opposite orders, each by more than any stated margin, and it's otherwise too close to tell if one is within that margin. Signs are counted likewise. A percentage is null where the mean size is within the margin. Agreement between methods doesn't show that they're right.", "quantities": [{"quantity": "the kink's energy, in meV", "methods_and_checks": ["Single points in VASP on PBEsol's structures, each stretched to the method's own bulk lattice, at 0 K and with no reconstruction. The slabs are about 12.5 Å thick, with 0.3 eV of smearing. The method missed our check against ten measured kink energies: r²SCAN+rVV10 was within about 35% on Cu, Ag and Ni, up to 53% high on Pt, and far off on Pb. It was far off on TiN too, in a comparison that isn't like for like."], "members": [{"member": "6.7 Å", "r²SCAN+rVV10": 311.0, "PBEsol": 318.0, "RPBE": 267.0, "LDA": 328.0}, {"member": "9.4 Å", "r²SCAN+rVV10": 321.0, "PBEsol": 328.0, "RPBE": 276.0, "LDA": 338.0}], "agreement": {"margin": 15.0, "all methods": {"on_each_member's_sign": {"agree": 2, "disagree": 0}, "on_each_pair's_order": {"agree": 0, "disagree": 0, "too_close_to_tell": 1}}, "PBEsol against r²SCAN+rVV10": {"on_each_member's_sign": {"agree": 2, "disagree": 0}, "on_each_pair's_order": {"agree": 0, "disagree": 0, "too_close_to_tell": 1}, "mean_difference": 7.0, "mean_absolute_difference_as_percent_of_the_mean_size": 2.2, "mean_absolute_difference_in_changes_between_members_as_percent_of_their_mean_size": null}, "RPBE against r²SCAN+rVV10": {"on_each_member's_sign": {"agree": 2, "disagree": 0}, "on_each_pair's_order": {"agree": 0, "disagree": 0, "too_close_to_tell": 1}, "mean_difference": -44.5, "mean_absolute_difference_as_percent_of_the_mean_size": 14.1, "mean_absolute_difference_in_changes_between_members_as_percent_of_their_mean_size": null}, "LDA against r²SCAN+rVV10": {"on_each_member's_sign": {"agree": 2, "disagree": 0}, "on_each_pair's_order": {"agree": 0, "disagree": 0, "too_close_to_tell": 1}, "mean_difference": 17.0, "mean_absolute_difference_as_percent_of_the_mean_size": 5.4, "mean_absolute_difference_in_changes_between_members_as_percent_of_their_mean_size": null}}}]}